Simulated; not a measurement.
{"material": "amorphous Si₈₇Al₁₃ oxide", "nominal_atomic_percent": {"Al": 4.43, "O": 65.93, "Si": 29.64}, "how_its_cells_were_made": "The learned potential PET-MAD-S 1.6 cooled 6 melts of about 99 atoms (starting temperature 4200 to 4500 K) at 92 to 99 K/ps, with its pressure corrected to DFT's, to 45% of their starting temperature, and then to 300 K in a few ps. VASP, in r²SCAN+rVV10 without spin, then relaxed each glass's atoms and volume at 0 K. Springs kept the hot anions from pairing. So fast a quench leaves more disorder than a real glass has, and the composition may really crystallise or unmix.", "cells": 6, "density": {"method": "The volume that VASP's r²SCAN+rVV10 gave after the learned potential's quench.", "known_error": "It was 4% from the measured density (root mean square) in 45 oxide glasses and dense films.", "caution": "Some of these results are doubtful; see the notes after them.", "g_per_cm3": 2.29, "notes_on_the_results": {"caution": ["In cells 1, 4 and 5, 8 to 9.2% of the volume lies over 2.2 Å from any atom, where another cell of this glass has 2%. Such holes can put the density, the conductivity and the dielectric constants far under a dense film's."]}}, "thermal_conductivity": {"method": "Calculated by the harmonic theory of Allen and Feldman, in r²SCAN+rVV10 without spin, by our plane-wave PAW DFT code. That relaxed each cell's atoms again at its volume, to 0.003 eV/Å, and found its force constants by perturbation theory, at 500 eV and Γ. They were interpolated to 4×4×4 wavevectors, with the long-ranged forces of the Born charges. A mode's diffusivity sums its couplings to the others by the heat flux, and we gave that sum's delta function a Gaussian's standard deviation of 1.5 to 1.6 meV, which is four spacings of the lower half of the modes. The modes have Bose–Einstein statistics, and the structure is frozen at every temperature. Anharmonicity, the long free paths of sound waves, any electrons' heat and a film's interfaces are left out.", "known_error": "It usually reads low, and it failed its check on films. For about 55 bulk oxide glasses at room temperature, it gave a median 0.8 of the measured value, and 0.65 to 1.1 for eight in ten. About a quarter of those were measured as diffusivities, which we multiplied by our own heat capacities. For 19 oxide and nitride films the median was 0.8 too, but that range was 0.5 to 1.6, and it predicted the changes between one laboratory's films no better than assuming none. In–Zn and In–Ga–Zn oxides read 0.45 to 0.75, and no oxide of Hf or Zr could be checked. Other temperatures are nearly unchecked, and the cold values can be much lower still, as Si₃N₄'s was at 100 K.", "numerical_tests": "In tests on three to fourteen oxide cells each, other k-points, a higher cutoff or HSE06 moved the value at 300 K by under 2%. Twice the atoms moved Al₂O₃'s by 2%, and SiO₂'s by −1 ± 8%. VASP's force constants, with our own sum, agreed within 3% in two cells.", "at_300_k_w_per_m_k": 0.934, "its_standard_error_over_the_cells": 0.03, "by_cell_at_300_k_w_per_m_k": {"1": 0.891, "2": 0.963, "3": 0.97, "4": 0.835, "5": 0.874, "6": 1.07}, "thermal_diffusivity_at_300_k_mm2_per_s": 0.551, "by_temperature_w_per_m_k": {"100 K": 0.458, "150 K": 0.641, "200 K": 0.77, "250 K": 0.863, "300 K": 0.934, "400 K": 1.03, "500 K": 1.09, "600 K": 1.13}}, "minimum_thermal_conductivity": {"method": "Cahill and Pohl's formula, for comparison, with the speeds of sound from Voigt's averages of VASP's r²SCAN+rVV10 elastic constants. For those a learned potential proposed how the ions follow a strain.", "known_error": "For about 75 oxides and nitrides, the value at 300 K was a median 1.0 times the measured one, and 0.7 to 1.6 for eight in ten. Such cells' Young's moduli average about a fifth under the measured ones, so the speeds are probably a tenth low.", "longitudinal_and_transverse_speeds_km_per_s": [6.0, 3.65], "at_300_k_w_per_m_k": 1.1, "at_high_temperature_w_per_m_k": 1.2}, "thermodynamics": {"method": "Our harmonic sums over the same r²SCAN+rVV10 modes of our DFT code, at constant volume.", "known_error": "They weren't checked against measurements. They leave out anharmonicity, expansion, the glass transition and the configurational entropy.", "heat_capacity_j_per_g_k": {"100 K": 0.258, "150 K": 0.411, "200 K": 0.54, "250 K": 0.648, "300 K": 0.74, "400 K": 0.879, "500 K": 0.974, "600 K": 1.04}, "vibrational_entropy_at_300_k_j_per_k_and_mole_of_atoms": 13.9, "zero_point_energy_mev_per_atom": 103.0}, "vibrations": {"method": "Our sums over the same harmonic r²SCAN+rVV10 modes and Allen–Feldman diffusivities of our DFT code, with the cells pooled. A participation ratio is 1 where all atoms share a mode's energy equally.", "known_error": "They weren't checked against measurements. In four cells of various glasses, VASP's wavenumbers agreed within about 5 cm⁻¹ (root mean square). So small a cell describes the lowest band poorly, and overstates a localised mode's participation ratio.", "columns": ["per cent of the modes", "their mean diffusivity in mm²/s", "per cent of the conductivity at 300 K", "their mean participation ratio at Γ", "per cent of the infrared intensity at Γ, by the Born charges of every cell"], "by_wavenumber_per_cm": {"0 to 100": [5.6, 1.0, 16.9, 0.52, 0.1], "100 to 200": [11.4, 0.838, 27.9, 0.5, 0.4], "200 to 300": [12.2, 0.624, 20.7, 0.49, 1.3], "300 to 400": [13.4, 0.469, 15.3, 0.5, 4.3], "400 to 500": [11.7, 0.335, 8.3, 0.46, 11.0], "500 to 600": [5.8, 0.283, 2.9, 0.38, 2.9], "600 to 700": [5.1, 0.396, 2.9, 0.37, 3.6], "700 to 800": [6.7, 0.31, 2.4, 0.31, 4.7], "800 to 900": [7.1, 0.17, 1.1, 0.23, 7.0], "900 to 1000": [2.7, 0.047, 0.1, 0.07, 9.9], "1000 to 1100": [8.7, 0.165, 0.7, 0.21, 38.7], "1100 to 1200": [7.2, 0.274, 0.8, 0.23, 13.0], "1200 to 1300": [2.4, 0.23, 0.2, 0.1, 3.1]}}, "dielectric_response": {"method": "Perturbation theory in r²SCAN+rVV10 by our DFT code, on a shifted 2×2×2 mesh, with the ions' part from the harmonic modes at Γ. One soft mode can dominate that part in a cell, so these are medians over every cell.", "known_error": "These weren't themselves checked against measurements. In 356 oxide cells both constants were a median 2% above those of a method in VASP, whose static constant erred by about 25% against measured oxides. That one was 1.6 to 1.8 times too high for five of nine films with much La or Zr, and only 0.4 to 0.6 of the four highest measured constants, those of Nb₂O₅, SrTa₂O₆, LaLuO₃ and a bismuth borate.", "electronic_dielectric_constant": 2.18, "static_dielectric_constant": 4.11, "mean_born_charges_e": {"Al": 2.62, "O": -1.61, "Si": 3.18}}, "run_times": ["r²SCAN+rVV10 relaxation, perturbation theory with a field and Allen–Feldman sums in our DFT code, 6 runs (97 to 102 atoms): 350 to 691 s each on 16 vCPUs (AMD EPYC)."]}